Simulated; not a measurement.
{"material": "amorphous SiO₂/largely crystalline HfO₂ with an oxide layer of 50% Ca and 50% Ta", "family": "dipole layers between amorphous silica and largely crystalline hafnia", "design": {"dopant": "Ta", "codopant": "Ca", "share": 50}, "added_cations_1e14_per_cm2": {"Ca": 3.63, "Ta": 3.63}, "method": "Learned potentials made this structure. NEP89 quenched the two films, and PET-MAD relaxed them, and then, with every mass set to 25 u, melted the middle of the stack at 5000 K, held it at 3200 K for 4.5 ps, cooled it to 1400 K in 9 ps and then to 100 K, and relaxed it. r²SCAN at 500 eV (PAW, Γ point, dipole correction) then relaxed it for up to 12 steps, towards 0.12 eV/Å. Atoms tagged 0 stayed where the potentials put them, and those tagged 2 moved as one body. The undoped stacks' and crystalline oxides' values were calculated beforehand in the DFT code, with the same PAW files. A threshold shift is the vacuum step of a blank, which is the same stack with a layer of HfO₂, less this stack's.", "check_against_measurements": "This method missed its check: for six elements, differences between mean shifts were 0.32 V off, where 0.25 was allowed and predicting no change gives 0.44. That supports a large change's direction, and not its size. The other quantities are unchecked. No measured shift was compared for Ca.", "limits": "There is no silicon channel, gate metal or fixed charge, and the layer was put at the interface by hand. The potentials have no explicit long-range electrostatics. PET-MAD's energies favour large dipoles more than r²SCAN's do, so it probably exaggerates differences between layers. The slab's free faces can set its gap. The melt's height is fixed by an assumed volume for each oxide, which the added thickness mostly repeats.", "note": "This is one small glass. Its step scatters from glass to glass by 0.6 to 1.2 V, depending on the layer, so only the mean of many is a prediction. A state's shares are as the DFT code divides it among the atoms, and another division would give other shares.", "zero_of_the_shifts": "The blank only adds HfO₂ to HfO₂, which should shift nothing, yet its vacuum step lies 0.26 ± 0.05 V from that of the stack with no layer, for an unknown cause. So the zero of these shifts is unsure by about that much, and those from the blank were mostly more negative than the measured ones.", "threshold_shift_of_all_cells_V": {"mean": -0.554, "standard_error": 0.076, "cells": 128, "mean_from_the_stack_with_no_layer": -0.289}, "r2SCAN": {"vacuum_step_hafnia_less_silica_eV": -0.537, "slab_gap_eV": 4.17, "highest_filled_state_shares": {"Si": 0.0, "O": 0.95, "Hf": 0.05, "Ta": 0.0, "Ca": 0.0}, "lowest_empty_state_shares": {"Si": 0.01, "O": 0.36, "Hf": 0.18, "Ta": 0.44, "Ca": 0.01}, "threshold_shift_V": -1.605, "largest_force_left_eV_per_angstrom": 0.105, "dopants": {"Ca": {"effective_coordination_number": 4.4, "oxygen_bond_angstrom": 2.314, "share_of_its_oxygens_on_Si": 0.61, "share_of_its_oxygens_on_Hf": 0.33}, "Ta": {"effective_coordination_number": 4.81, "oxygen_bond_angstrom": 1.936, "share_of_its_oxygens_on_Si": 0.22, "share_of_its_oxygens_on_Hf": 0.56}}, "Si_O_Si_bridges": 43, "oxygens_on_one_Si": 11, "O_O_bonds": 0}, "structure_from_the_learned_potentials": {"cell_angstrom": [10.5, 10.5, 29.0], "elements": "Si Si O O O Si O Si Si O O Si O O Si O O O O O O Si O O Si Si Si Si O O O Si O O O O Si O Si O O O O O Si O O O Si O O Si O Si O O Si O O O Si O Si O O O O O Si O Si O Hf O Hf O O O O O O O O O Hf Hf Hf Hf O O O O O O O Hf Hf Hf O O O O O Hf Hf O O O O Hf O Hf O O O Hf O Hf Hf O Hf O O Hf O O O O Hf Hf Hf O Hf O O O O O Hf O Hf O O O O Ta O Ca O Ta Ta O O O O Ca O O O O O Ta O Ca Ca O", "tags": "1101001110111000010010110100001001100010000000110111110001011111001110111111111111212121212221121122212222212222121221221212122121211121211112221111111111111111111111", "positions_angstrom": [[7.088, 9.126, 11.925], [5.705, 7.542, 9.451], [6.332, 1.3, 5.125], [1.995, 3.496, 13.078], [5.314, 8.679, 8.332], [4.929, 1.329, 5.979], [4.232, 1.619, 11.899], [4.365, 0.093, 11.503], [1.144, 9.896, 15.334], [9.841, 3.925, 6.852], [3.876, 7.906, 13.852], [9.104, 0.72, 11.052], [9.911, 3.954, 13.608], [1.359, 10.039, 5.372], [8.41, 9.022, 7.319], [3.289, 8.158, 5.552], [5.456, 6.79, 6.348], [3.022, 9.904, 12.206], [3.045, 9.826, 7.565], [9.927, 9.384, 6.89], [4.553, 6.429, 9.927], [8.284, 3.799, 7.314], [9.698, 1.639, 12.294], [9.631, 3.892, 11.02], [10.483, 0.13, 6.017], [8.642, 6.25, 15.855], [7.74, 1.018, 5.899], [6.879, 6.454, 7.043], [4.402, 2.863, 6.059], [0.426, 1.409, 6.887], [8.944, 1.675, 9.763], [3.821, 6.833, 6.331], [3.861, 0.31, 5.288], [1.545, 5.599, 14.437], [7.508, 3.285, 12.528], [8.003, 7.577, 6.714], [0.567, 2.962, 7.278], [3.082, 6.84, 7.809], [9.497, 3.175, 9.601], [7.867, 2.301, 6.886], [8.279, 9.181, 8.911], [9.19, 0.723, 5.146], [6.716, 6.516, 8.662], [3.444, 5.372, 5.704], [4.472, 10.071, 8.338], [1.948, 3.514, 6.704], [3.953, 9.63, 18.63], [4.264, 10.382, 9.899], [2.856, 9.693, 5.934], [7.602, 9.154, 13.52], [7.651, 0.144, 11.395], [3.353, 5.801, 9.01], [6.133, 8.181, 10.834], [9.105, 3.214, 12.428], [8.104, 3.951, 8.906], [0.556, 2.949, 8.896], [3.469, 4.04, 6.654], [0.273, 5.952, 12.096], [7.447, 10.14, 6.681], [10.137, 10.035, 10.654], [2.656, 8.515, 12.985], [9.552, 6.333, 14.463], [0.128, 5.418, 13.619], [7.054, 5.916, 15.762], [3.98, 4.497, 8.159], [5.157, 0.792, 7.512], [2.007, 5.723, 9.933], [0.044, 7.541, 9.972], [1.101, 6.693, 10.924], [7.414, 4.981, 6.618], [9.352, 8.659, 10.171], [8.433, 8.195, 11.385], [7.546, 6.227, 19.878], [1.317, 5.429, 17.957], [9.211, 3.836, 18.335], [9.447, 5.361, 19.741], [9.441, 5.189, 16.763], [7.482, 9.933, 17.581], [6.124, 8.424, 15.839], [1.796, 9.115, 16.597], [4.292, 4.445, 18.538], [9.438, 2.687, 20.179], [2.343, 9.61, 23.866], [5.868, 5.312, 20.461], [2.341, 2.926, 22.341], [2.383, 3.81, 18.369], [5.84, 8.175, 22.347], [9.128, 8.73, 18.39], [4.091, 6.771, 21.861], [4.312, 4.97, 12.934], [9.343, 9.606, 23.871], [7.591, 9.293, 22.054], [2.34, 1.55, 23.813], [9.186, 7.981, 20.22], [3.122, 1.749, 17.944], [4.093, 0.26, 23.438], [1.906, 9.199, 18.679], [8.043, 9.554, 15.343], [2.342, 6.8, 23.816], [0.592, 9.293, 22.051], [0.594, 6.772, 21.86], [4.875, 0.473, 16.34], [0.591, 4.043, 22.048], [5.841, 2.926, 22.341], [7.592, 0.259, 23.439], [2.339, 4.358, 23.867], [7.59, 6.773, 21.86], [2.413, 5.176, 20.137], [4.09, 1.522, 21.857], [7.592, 5.51, 23.44], [0.594, 1.521, 21.855], [9.342, 2.926, 22.341], [7.256, 0.88, 15.355], [5.843, 4.354, 23.87], [10.457, 10.304, 18.733], [4.091, 5.51, 23.442], [7.593, 1.522, 21.856], [5.722, 8.614, 18.17], [0.592, 5.509, 23.439], [9.342, 6.796, 23.814], [0.505, 1.517, 19.738], [4.092, 4.044, 22.053], [2.349, 7.782, 20.067], [9.342, 8.176, 22.345], [2.367, 2.576, 20.156], [4.095, 9.296, 22.05], [9.342, 1.546, 23.809], [7.291, 4.736, 18.36], [2.343, 8.176, 22.344], [3.867, 0.989, 19.68], [0.592, 0.26, 23.437], [5.723, 7.98, 20.144], [4.234, 6.159, 19.862], [2.786, 3.589, 16.223], [5.841, 9.604, 23.875], [2.055, 0.785, 15.133], [9.342, 4.356, 23.868], [4.835, 6.838, 17.943], [5.677, 4.895, 17.155], [0.527, 2.807, 18.168], [0.783, 6.313, 19.762], [5.843, 1.544, 23.808], [7.592, 4.044, 22.051], [5.839, 6.795, 23.816], [4.517, 5.595, 15.497], [6.63, 1.358, 17.205], [8.983, 7.819, 16.353], [6.126, 1.605, 13.356], [1.455, 8.949, 14.009], [3.169, 4.303, 14.189], [3.555, 1.732, 16.024], [8.168, 2.274, 17.621], [5.748, 1.144, 18.939], [4.187, 2.539, 14.403], [2.087, 0.081, 20.086], [6.142, 5.127, 11.774], [7.465, 7.493, 18.349], [0.422, 7.755, 18.31], [6.474, 6.722, 13.245], [2.149, 7.602, 11.758], [5.603, 2.934, 16.663], [5.44, 7.074, 14.661], [10.049, 10.113, 15.396], [0.956, 6.8, 16.281], [2.012, 1.44, 12.737], [5.591, 9.946, 12.348]]}, "structure_after_r2SCAN": {"cell_angstrom": [10.5, 10.5, 29.0], "elements": "Si Si O O O Si O Si Si O O Si O O Si O O O O O O Si O O Si Si Si Si O O O Si O O O O Si O Si O O O O O Si O O O Si O O Si O Si O O Si O O O Si O Si O O O O O Si O Si O Hf O Hf O O O O O O O O O Hf Hf Hf Hf O O O O O O O Hf Hf Hf O O O O O Hf Hf O O O O Hf O Hf O O O Hf O Hf Hf O Hf O O Hf O O O O Hf Hf Hf O Hf O O O O O Hf O Hf O O O O Ta O Ca O Ta Ta O O O O Ca O O O O O Ta O Ca Ca O", "tags": "1101001110111000010010110100001001100010000000110111110001011111001110111111111111212121212221121122212222212222121221221212122121211121211112221111111111111111111111", "positions_angstrom": [[7.013, 9.133, 11.882], [5.684, 7.534, 9.433], [6.332, 1.3, 5.125], [1.836, 3.615, 12.9], [5.314, 8.679, 8.332], [4.929, 1.329, 5.979], [4.162, 1.662, 11.801], [4.292, 0.12, 11.468], [0.952, 9.998, 15.182], [9.841, 3.925, 6.852], [3.668, 7.992, 13.811], [9.028, 0.711, 11.031], [9.764, 4.001, 13.579], [1.359, 10.039, 5.372], [8.41, 9.022, 7.319], [3.289, 8.158, 5.552], [5.456, 6.79, 6.348], [2.919, 9.973, 12.14], [3.045, 9.826, 7.565], [9.927, 9.384, 6.89], [4.536, 6.421, 9.912], [8.284, 3.799, 7.314], [9.557, 1.643, 12.293], [9.611, 3.861, 11.01], [10.483, 0.13, 6.017], [8.436, 6.35, 15.703], [7.74, 1.018, 5.899], [6.879, 6.454, 7.043], [4.402, 2.863, 6.059], [0.426, 1.409, 6.887], [8.95, 1.655, 9.726], [3.821, 6.833, 6.331], [3.861, 0.31, 5.288], [1.366, 5.673, 14.355], [7.399, 3.331, 12.444], [8.003, 7.577, 6.714], [0.567, 2.962, 7.278], [3.082, 6.84, 7.809], [9.491, 3.161, 9.59], [7.867, 2.301, 6.886], [8.279, 9.181, 8.911], [9.19, 0.723, 5.146], [6.716, 6.516, 8.662], [3.444, 5.372, 5.704], [4.472, 10.071, 8.338], [1.948, 3.514, 6.704], [3.713, 9.732, 18.491], [4.212, 10.387, 9.874], [2.856, 9.693, 5.934], [7.531, 9.192, 13.457], [7.565, 0.13, 11.295], [3.329, 5.794, 9.006], [6.076, 8.204, 10.799], [8.997, 3.226, 12.397], [8.104, 3.951, 8.906], [0.556, 2.949, 8.896], [3.469, 4.04, 6.654], [0.157, 5.979, 12.003], [7.447, 10.14, 6.681], [10.082, 10.023, 10.694], [2.486, 8.595, 12.901], [9.359, 6.411, 14.315], [-0.039, 5.475, 13.529], [6.847, 6.013, 15.612], [3.98, 4.497, 8.159], [5.157, 0.792, 7.512], [1.967, 5.725, 9.901], [-0.016, 7.543, 9.895], [1.028, 6.704, 10.859], [7.414, 4.981, 6.618], [9.309, 8.653, 10.176], [8.365, 8.178, 11.362], [7.31, 6.337, 19.729], [1.094, 5.544, 17.809], [8.99, 3.951, 18.198], [9.218, 5.484, 19.592], [9.228, 5.299, 16.62], [7.26, 10.049, 17.446], [5.924, 8.526, 15.717], [1.588, 9.212, 16.446], [4.055, 4.558, 18.388], [9.197, 2.804, 20.015], [2.092, 9.743, 23.706], [5.622, 5.435, 20.296], [2.09, 3.058, 22.18], [2.149, 3.918, 18.214], [5.589, 8.307, 22.186], [8.902, 8.843, 18.262], [3.84, 6.904, 21.7], [4.169, 5.065, 12.829], [9.091, 9.739, 23.71], [7.339, 9.426, 21.893], [2.089, 1.682, 23.652], [8.943, 8.107, 20.076], [2.904, 1.85, 17.793], [3.842, 0.393, 23.277], [1.674, 9.313, 18.532], [7.874, 9.671, 15.26], [2.09, 6.933, 23.655], [0.34, 9.426, 21.89], [0.343, 6.905, 21.699], [4.676, 0.562, 16.189], [0.34, 4.176, 21.887], [5.59, 3.059, 22.18], [7.341, 0.392, 23.278], [2.088, 4.491, 23.706], [7.338, 6.906, 21.699], [2.173, 5.283, 19.994], [3.839, 1.655, 21.696], [7.34, 5.642, 23.279], [0.342, 1.654, 21.694], [9.09, 3.058, 22.18], [7.072, 0.992, 15.233], [5.591, 4.487, 23.709], [10.219, 10.418, 18.582], [3.84, 5.642, 23.281], [7.341, 1.654, 21.695], [5.489, 8.719, 18.01], [0.341, 5.642, 23.278], [9.09, 6.929, 23.653], [0.268, 1.63, 19.584], [3.84, 4.177, 21.892], [2.109, 7.898, 19.915], [9.09, 8.308, 22.184], [2.128, 2.689, 19.993], [3.843, 9.429, 21.889], [9.09, 1.678, 23.648], [7.066, 4.85, 18.216], [2.091, 8.309, 22.183], [3.631, 1.09, 19.539], [0.341, 0.393, 23.276], [5.467, 8.099, 19.985], [3.99, 6.28, 19.708], [2.584, 3.68, 16.066], [5.59, 9.736, 23.714], [1.866, 0.876, 14.975], [9.091, 4.489, 23.707], [4.602, 6.948, 17.779], [5.45, 4.98, 17.033], [0.3, 2.918, 18.014], [0.557, 6.424, 19.617], [5.591, 1.677, 23.647], [7.341, 4.177, 21.89], [5.587, 6.928, 23.655], [4.321, 5.667, 15.368], [6.414, 1.465, 17.084], [8.771, 7.911, 16.214], [5.968, 1.703, 13.3], [1.239, 9.045, 13.856], [2.993, 4.396, 14.056], [3.359, 1.823, 15.887], [7.941, 2.393, 17.483], [5.516, 1.238, 18.798], [3.982, 2.629, 14.255], [1.848, 0.201, 19.932], [6.045, 5.191, 11.743], [7.233, 7.612, 18.206], [0.187, 7.867, 18.171], [6.28, 6.87, 13.123], [2.049, 7.652, 11.673], [5.368, 3.024, 16.521], [5.259, 7.16, 14.565], [9.864, 10.232, 15.277], [0.715, 6.916, 16.152], [1.94, 1.547, 12.592], [5.509, 9.976, 12.313]]}, "run_times": ["melt and quench of 2 cells with the learned potential PET-MAD, 64 runs (166 atoms): 2,098 to 5,606 s each on 4 vCPUs (AMD EPYC, Intel Xeon).", "r²SCAN relaxation, 128 runs (166 atoms): 123 to 838 s each on 16 vCPUs (AMD EPYC, Intel Xeon).", "HSE06 single point, 4 runs (166 atoms): 647 to 908 s each on 16 vCPUs (AMD EPYC, Intel Xeon)."]}